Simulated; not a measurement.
{"title": "HF breaking the Si–N back bond of (*N)₃Si(NH₂), with NH₃ as the proton's relay, on amorphous Si₃N₄ with 4.3 NH₂ and 4.3 NH per nm², at site 3", "sort": "cleavage of a back bond", "process": "chemical etching, by neutral molecules or atoms in a vacuum, with no ions, light or solvent", "equation": "(*N)₃Si(NH₂) + HF(g) + NH₃(g) → (*N)₂SiF(NH₂) + *NH + NH₃(g)", "notation": "A star marks an atom that is bound to the rest of the solid, a dot a dangling bond, and (g) one molecule or atom in the gas.", "surface": "amorphous Si₃N₄ with 4.3 NH₂ and 4.3 NH per nm². The values are those of this slab's site 3 alone, and a glass's other sites can differ widely, even with the same formula.", "molecules": ["HF, hydrogen fluoride", "NH₃, ammonia"], "series": [{"series": "A molecule breaks one of a surface atom's bonds (the etchant: HF; the surface: amorphous Si₃N₄ with 4.3 NH₂ and 4.3 NH per nm²; the site: 3; the bond: to *N (a back bond); the atom's end groups: (NH₂); the atom's bonds to the solid: 3)", "what_changes": "the proton's relay", "here": "NH₃"}, {"series": "A molecule breaks one of a surface atom's bonds (the etchant: HF; the proton's relay: NH₃; the surface: amorphous Si₃N₄ with 4.3 NH₂ and 4.3 NH per nm²; the site: 3; the bond: to *N (a back bond); the atom's bonds to the solid: 3)", "what_changes": "the atom's end groups", "here": "(NH₂)"}, {"series": "A molecule breaks one of a surface atom's bonds (the etchant: HF; the proton's relay: NH₃; the atom's end groups: (NH₂); the atom's bonds to the solid: 3; the kind of bond: one to the solid)", "what_changes": "the surface and its site, and where an atom has unlike bonds the one that breaks", "here": "amorphous Si₃N₄ with 4.3 NH₂ and 4.3 NH per nm²; site 3; (*N)₃Si(NH₂); bond to *N (a back bond)"}], "method": {"slab": "The slab was cut from a glass that learned NEP potentials quenched from the melt, and that r²SCAN+rVV10 relaxed to zero stress. Its lower part is held, and the cut bonds there are capped with H. The learned PET-MAD-S 1.6 annealed both the glass and the slab's top, and r²SCAN+rVV10 then chose among several forms. For this record DFT relaxed all but the 39 held atoms of the slab's 105 (Si₃₁N₄₆H₂₈), in a periodic cell of 10.73 by 10.87 Å at 87° (1.16 nm²) that is 25 Å high. The cell's sides and the held atoms' places were set beforehand, with our DFT code, another plane-wave PAW code.", "dft": "Plane-wave PAW DFT in VASP 6.6.1, with a cutoff of 500 eV, the Γ point alone, Gaussian smearing of 0.01 eV and a dipole correction. Each gas is one molecule in a box, at the same cutoff. The PAW datasets are VASP's F_GW_new, H_GW, N_GW_new and Si, whose projectors are applied in real space on slabs. Structures were converged on r²SCAN+rVV10's own forces, to 0.03 eV/Å unless a doubt says otherwise, by our optimiser, in which a learned potential only chooses the next point. A few later relaxations took BFGS steps instead. Each energy is then a single point from a fresh start, with its total moment held at a whole number. Where a closed shell on a slab had orbitals that polarise easily, or a narrow gap, a start with opposed moments was tried too, and a triplet if that won, if the gap was narrow or, in r²SCAN+rVV10, if one atom had filled and empty levels close together. A molecule with a small gap was tried at other total moments. Other methods began from r²SCAN+rVV10's moments, and on a slab kept an open shell's total. The lowest state is given, and that search can miss a lower one. The values in HSE06-D3(BJ), rev-vdW-DF2 and RPBE are such single points on r²SCAN+rVV10's structures, and not those methods' own minima or saddles. RPBE has no dispersion term, so can put a state that dispersion binds, as it does a large adsorbed molecule, far too high. Short launches in RPBE start each run, seed its spins, and print the charges of r²SCAN+rVV10's orbitals, which they then hold still. Their energies and forces, of which VASP can warn, aren't used. HSE06's exact exchange is on VASP's coarser grid (PRECFOCK = Fast), which by an estimate puts about 1% of such cases off by 0.02 to 0.05 eV, or over 10% of a small value.", "search": "Paths were searched with the potential PET-MAD (PET-MAD-S 1.6, learned from r²SCAN without spin), with D3(BJ) added. From 3 choices of reacting atoms it relaxed 186 poses with the bonds half made, tried to climb from 20 of them to saddles, and drove the bonds from 42 other starts, and found 3 paths, repeats included. 4 of the lowest paths were then tried in DFT. Each saddle has a negative curvature in DFT, and was followed down on both sides. A lower path, or another reaction altogether, may exist. Any barrier between the gas and the path's start wasn't searched for in DFT. Beside those counts, a second search from 29 new starts, with another learned potential, offered DFT one further path. The lowest product was also sought by a second search, from new starts. Adsorbed forms were then sought again, by 350 relaxations on PET-MAD, this time also keeping those in which a proton passes to a base. Some began on the nearby NH₂ groups, which was only tried for hydrogen halides. DFT relaxed 2 of the new forms. DFT also relaxed an adsorbed form that an earlier search had met on this surface, for this step or another. That gave the adsorbed complex. ", "zero_point_terms": "They are harmonic, from the vibrations of 15 atoms at and around the reacting bonds, with all the others held. DFT's are from central differences of 0.03 Å, which soften the turning of an X–H, so that a free H₂'s or HF's reads up to about 200i cm⁻¹. "}, "known_errors": ["Where 17 saddles from the same search were set against experiments, mostly for small molecules on silicon and metals, r²SCAN+rVV10's energy from the gas was off by 0.38 eV on average (70% of their mean size), and too low in 16. Against seven measured activation energies of eliminations from silanes, halodisilanes and germanes in the gas, r²SCAN+rVV10 with zero-point terms was off by 0.18 eV on average (8%), and missed our mark on the changes between like reactions (0.28 eV off, or about 100% of their mean size). On those molecules ωB97M-V (7%) and CCSD(T) (5%) met our marks. The highest step of one atom's removal didn't predict the measured activation energies of eight whole etches of Si and SiO₂, and missed our mark. Three of those, all by halogens or their atoms, had a stage for which no path to a stable product was found, and the other five were off by 0.8 eV on average (about 80%). These checks, and any counts of repeated searches, are from calculations in our DFT code, another code. The quickest 26 of 28 steps that were searched afresh in both codes had the same sort of outcome, though in one a search found only a part of the path. Their r²SCAN+rVV10 barriers and other energies differed by a mean 0.018 eV (under 2%), and by at most 0.05 eV but for two reaction energies (0.13 and 0.28 eV), whose searches probably found different products. The other 2 weren't compared.", "In a random 44 steps with a whole barrier, a harder search from another seed moved that by a mean 0.04 eV (3%), and lowered no highest saddle by over 0.05 eV, but in two it found only a barrier 0.3 or 0.5 eV (5 or 48%) higher. Of eight with a partial or stray path, it lowered one by 1.05 eV (75% of those barriers' mean). Of 11 with no barrier, it gave a saddle in one. ", "Energies are electronic ones, extrapolated to no smearing, with no zero-point, thermal or entropy terms and no spin–orbit coupling. They hold for this slab and coverage, and the slab's size wasn't varied for this case.", "A lower adsorbed form may still lie nearby. "], "doubts": ["This is one patch of 1.2 nm² of one glass, whose sites differ from each other and from other patches'. Its top has tetrahedra that share an edge, which may be unusually reactive.", "Some of these results are doubtful; see the notes after them."], "reacting_bonds": {"mechanism_searched": "The reacting Si atom gains F, and the N atom from which it parts gains H. The proton goes by way of NH₃, which takes it and gives up one of its own.", "site_and_mechanism": "by a relay", "bonds_to_form": ["Si63–F106", "N108–H107", "N53–H109"], "bonds_to_break": ["F106–H107", "N108–H109", "Si63–N53"]}, "outcome": "Two saddles were found on the path. On the way other bonds change, and later change back (in intermediate 1, N97–H109 and H99–F106 formed, and N97–H99 parted). A proton is held on the way by the surface's own N, so the surface helps this path as a base or a relay would. The relay gives its proton to the NH₂ on the reacting atom itself, which passes another back to the F, so in intermediate 1 the acid is whole again. The saddles are then those of the step with no relay, by way of that NH₂, with the ammonia only bound beside them. Between them that group turns and the ammonia moves by 4 Å, which wasn't followed. ", "values": [{"quantity": "barrier", "definition": "The energy of saddle 2 less that of the adsorbed complex. It's the path's largest rise from a minimum to a later saddle. The path itself starts 0.39 eV above the latter, and no barrier between those two was calculated.", "eV": {"r²SCAN+rVV10": 1.45, "HSE06-D3(BJ)": 1.5, "rev-vdW-DF2": 1.57, "RPBE": 1.55}, "agreement": "The slab's 3 methods with dispersion span 0.12 eV, or 8% of r²SCAN+rVV10's value.", "zero_point_term_to_add_eV": {"r²SCAN+rVV10": -0.03}}, {"quantity": "saddle's energy from the gas", "definition": "The energy of saddle 2 less that of the reactants apart. It's negative where the saddle lies below the gas's level.", "eV": {"r²SCAN+rVV10": -0.24, "HSE06-D3(BJ)": -0.09, "rev-vdW-DF2": -0.05, "RPBE": 0.82}, "agreement": "The slab's 3 methods with dispersion agree on the sign, and span 0.19 eV, or 79% of r²SCAN+rVV10's value. RPBE, without dispersion, has the opposite sign to r²SCAN+rVV10.", "zero_point_term_to_add_eV": {"r²SCAN+rVV10": 0.2}}, {"quantity": "reverse barrier", "definition": "The energy of saddle 2 less that of the path's end. It's the largest such rise on the way back from the path's end.", "eV": {"r²SCAN+rVV10": 1.34, "HSE06-D3(BJ)": 1.31, "rev-vdW-DF2": 1.31, "RPBE": 1.34}, "agreement": "The slab's 3 methods with dispersion span 0.03 eV, or 2% of r²SCAN+rVV10's value.", "zero_point_term_to_add_eV": {"r²SCAN+rVV10": 0.0}}, {"quantity": "adsorption energy", "definition": "The energy of the adsorbed complex less that of the reactants apart. It's negative where the gas binds, before it reacts. Only places near the reacting sites were searched.", "eV": {"r²SCAN+rVV10": -1.69, "HSE06-D3(BJ)": -1.59, "rev-vdW-DF2": -1.62, "RPBE": -0.73}, "agreement": "The slab's 3 methods with dispersion agree on the sign, and span 0.10 eV, or 6% of r²SCAN+rVV10's value. RPBE, without dispersion, has the same sign as r²SCAN+rVV10.", "zero_point_term_to_add_eV": {"r²SCAN+rVV10": 0.23}}, {"quantity": "reaction energy", "definition": "The energy of the products apart less that of the reactants apart. It's negative where the step releases energy. The surface after was relaxed from this path's end, and may not be in its lowest form.", "eV": {"r²SCAN+rVV10": -1.29, "HSE06-D3(BJ)": -1.12, "rev-vdW-DF2": -1.1, "RPBE": -0.64}, "agreement": "The slab's 3 methods with dispersion agree on the sign, and span 0.19 eV, or 15% of r²SCAN+rVV10's value. RPBE, without dispersion, has the same sign as r²SCAN+rVV10.", "zero_point_term_to_add_eV": {"r²SCAN+rVV10": 0.13}}, {"quantity": "reaction energy before anything leaves", "definition": "The energy of the path's end less that of the reactants apart.", "eV": {"r²SCAN+rVV10": -1.58, "HSE06-D3(BJ)": -1.4, "rev-vdW-DF2": -1.35, "RPBE": -0.52}, "agreement": "The slab's 3 methods with dispersion agree on the sign, and span 0.23 eV, or 15% of r²SCAN+rVV10's value. RPBE, without dispersion, has the same sign as r²SCAN+rVV10.", "zero_point_term_to_add_eV": {"r²SCAN+rVV10": 0.2}}, {"quantity": "desorption energy of what leaves", "definition": "The energy of the products apart less that of the path's end. It includes the surface's relaxation afterwards, and no barrier to it was searched for.", "eV": {"r²SCAN+rVV10": 0.29, "HSE06-D3(BJ)": 0.28, "rev-vdW-DF2": 0.26, "RPBE": -0.12}, "agreement": "The slab's 3 methods with dispersion agree on the sign, and span 0.03 eV, or 10% of r²SCAN+rVV10's value. RPBE, without dispersion, has the opposite sign to r²SCAN+rVV10.", "zero_point_term_to_add_eV": {"r²SCAN+rVV10": -0.07}}], "rate_constants": {"about": "log₁₀ of rates in s⁻¹ over one saddle at one site, by harmonic transition-state theory. Each takes its method's energies, and r²SCAN+rVV10's quantum vibrations of the atoms that the zero-point terms cover, with those under 50 cm⁻¹ raised to that. The spread is that of the methods with dispersion. It isn't the whole error, since tunnelling, other paths, anharmonic motion and the other atoms' entropy are left out. None is given where a barrier is too low for the theory, or from a molecule that the method binds by under 3kT. They haven't been checked against measurements, and aren't rates of growth or etching.", "tables": [{"of": "From the adsorbed complex over saddle 2. The molecule can desorb instead, so this doesn't rank gases by how readily they react. ", "rates": [{"celsius": 25, "log10_per_second": {"r²SCAN+rVV10": -10.9, "HSE06-D3(BJ)": -11.8, "rev-vdW-DF2": -13.0, "RPBE": -12.7}, "spread_in_decades": 2.1}, {"celsius": 250, "log10_per_second": {"r²SCAN+rVV10": -0.3, "HSE06-D3(BJ)": -0.7, "rev-vdW-DF2": -1.5, "RPBE": -1.3}, "spread_in_decades": 1.2}, {"celsius": 600, "log10_per_second": {"r²SCAN+rVV10": 5.4, "HSE06-D3(BJ)": 5.1, "rev-vdW-DF2": 4.7, "RPBE": 4.8}, "spread_in_decades": 0.7}]}, {"of": "Backwards from the path's end over saddle 2. The molecule can desorb instead, so this doesn't rank gases by how readily they react.", "rates": [{"celsius": 25, "log10_per_second": {"r²SCAN+rVV10": -10.4, "HSE06-D3(BJ)": -9.9, "rev-vdW-DF2": -9.8, "RPBE": null}, "spread_in_decades": 0.6}, {"celsius": 250, "log10_per_second": {"r²SCAN+rVV10": -0.7, "HSE06-D3(BJ)": -0.5, "rev-vdW-DF2": -0.4, "RPBE": null}, "spread_in_decades": 0.3}]}]}, "notes": ["Where two minima follow each other on the path, the saddle between them wasn't located. They can differ in conformation or in bonding.", "No saddle was located between the path's start and intermediate 1. But a chain of 27 DFT points joins them, in steps of at most 0.45 Å for an atom and 0.15 Å for a bond, and in r²SCAN+rVV10 its top lies at -0.91 eV, against -0.24 eV for saddle 2.", "A separate search over sites and conformers found no product of this equation alone that lies more than 0.05 eV below this path's."], "states": {"about": "All of these are r²SCAN+rVV10's, unless a key names another method. An atom's number is its place in the cell, and a bonded neighbour is any atom within about 1.3 times the sum of the covalent radii, which at a saddle can be a mere contact. Energies count from the surface before the step, with any arriving gas far away. An imaginary wavenumber is from DFT's curvature along a direction that the optimiser's model gave, so its size is roughly a lower limit. Stiff vibrations are the harmonic ones above 1300 cm⁻¹, of the atoms around the reacting bonds alone. A slab's gap and edges are those of the whole thin slab at its k-points, surface states and underside included, so they aren't the material's own. Where a molecule has no bound empty level, its LUMO is a state of its box. The dipole is the whole cell's, and is positive where its positive end is on top. Bader's charges are from VASP's smooth valence density, in basins that critic2 found, and in tests lay up to 0.23 e from those of our DFT code (about 6% of Si's, and 10% of H's). ", "in_order": [{"state": "the surface before the step", "is": "a minimum", "lengths_Å": {"Si63–N53": 1.77}, "stiff_vibrations_per_cm": [1545, 3506, 3606], "bonded_neighbours_Å": {"N53": "Si47 1.74, Si63 1.77, Si61 1.79", "Si63": "N97 1.72, N66 1.75, N53 1.77, N45 1.77"}, "bader_charges_e": {"N53": -2.3, "Si63": 3.08}, "gap_eV": {"r²SCAN+rVV10": 3.74, "HSE06-D3(BJ)": 4.34}, "band_edges_from_the_vacuum_eV": {"r²SCAN+rVV10": {"highest_filled": -4.52, "lowest_empty": -0.78}, "HSE06-D3(BJ)": {"highest_filled": -5.17, "lowest_empty": -0.83}}, "dipole_e_Å": 0.48}, {"state": "the first arriving gas", "is": "a molecule of HF", "lengths_Å": {"F106–H107": 0.92}, "stiff_vibrations_per_cm": [4055], "bonded_neighbours_Å": {"F106": "H107 0.92", "H107": "F106 0.92"}, "bader_charges_e": {"F106": -0.77, "H107": 0.77}, "homo_lumo_gap_eV": {"r²SCAN+rVV10": 9.72, "HSE06-D3(BJ)": 10.73}}, {"state": "the second arriving gas", "is": "a molecule of NH₃", "lengths_Å": {"N108–H109": 1.01}, "stiff_vibrations_per_cm": [1663, 1665, 3449, 3570, 3574], "bonded_neighbours_Å": {"N108": "H110 1.01, H109 1.01, H111 1.01", "H109": "N108 1.01"}, "bader_charges_e": {"N108": -1.23, "H109": 0.41}, "homo_lumo_gap_eV": {"r²SCAN+rVV10": 6.21, "HSE06-D3(BJ)": 6.75}}, {"state": "the adsorbed complex", "is": "a minimum off the path, the lowest that was found with the gas whole, which may lie at another site", "energy_eV": -1.69, "lengths_Å": {"N108–H107": 3.27, "F106–H107": 1.06, "N108–H109": 1.02, "N108–Si69": 2.02, "H107–N97": 1.41}, "bonded_neighbours_Å": {"Si69": "N72 1.76, N70 1.79, N57 1.82, N50 1.87, N108 2.02", "N97": "H98 1.02, H99 1.02, Si63 1.79", "F106": "H107 1.06", "H107": "F106 1.06", "N108": "H110 1.01, H109 1.02, H111 1.03, Si69 2.02", "H109": "N108 1.02"}, "bader_charges_e": {"Si69": 3.08, "N97": -1.58, "F106": -0.82, "H107": 0.68, "N108": -1.44, "H109": 0.49, "sum over the atoms from the gas": -0.13}, "gap_eV": {"r²SCAN+rVV10": 3.6, "HSE06-D3(BJ)": 4.18}, "dipole_e_Å": 0.57, "other_bonds_since_the_reactants": "Si69–N108 formed"}, {"state": "the path's start", "is": "a minimum", "energy_eV": -1.3, "lengths_Å": {"Si63–F106": 4.55, "N108–H107": 1.4, "N53–H109": 4.42, "F106–H107": 1.05, "N108–H109": 1.05, "Si63–N53": 1.75}}, {"state": "intermediate 1", "is": "a minimum", "energy_eV": -1.45, "lengths_Å": {"Si63–F106": 3.45, "N108–H107": 1.02, "N53–H109": 3.18, "F106–H107": 2.03, "N108–H109": 3.25, "Si63–N53": 1.74}, "other_bonds_since_the_reactants": "N97–H109 and H99–F106 formed, and N97–H99 parted"}, {"state": "saddle 1", "is": "a saddle", "energy_eV": -0.51, "lengths_Å": {"Si63–F106": 2.2, "N108–H107": 1.03, "N53–H109": 3.38, "F106–H107": 1.73, "N108–H109": 2.2, "Si63–N53": 1.81}, "angles_deg": {"H107–F106–Si63": 111, "N53–Si63–F106": 162, "F106–H107–N108": 161, "H109–N108–H107": 68, "N108–H109–N53": 141, "Si63–N53–H109": 44}, "bonded_neighbours_Å": {"N53": "Si47 1.74, Si61 1.80, Si63 1.81", "Si63": "N66 1.73, N45 1.75, N53 1.81, N97 1.89, F106 2.20", "F106": "Si63 2.20", "H107": "N108 1.03", "N108": "H110 1.01, H111 1.02, H107 1.03", "H109": "N97 1.03"}, "bader_charges_e": {"N53": -2.29, "Si63": 3.07, "F106": -0.85, "H107": 0.52, "N108": -1.31, "H109": 0.53}, "gap_eV": {"r²SCAN+rVV10": 3.6, "HSE06-D3(BJ)": 4.23}, "dipole_e_Å": 0.55, "other_bonds_since_the_reactants": "N97–H109 formed"}, {"state": "intermediate 2", "is": "a minimum", "energy_eV": -0.67, "lengths_Å": {"Si63–F106": 1.77, "N108–H107": 1.02, "N53–H109": 3.46, "F106–H107": 1.99, "N108–H109": 2.82, "Si63–N53": 1.87}, "other_bonds_since_the_reactants": "N97–H109 formed"}, {"state": "intermediate 3", "is": "a minimum", "energy_eV": -0.82, "lengths_Å": {"Si63–F106": 1.76, "N108–H107": 1.02, "N53–H109": 2.49, "F106–H107": 3.71, "N108–H109": 3.63, "Si63–N53": 1.91}, "other_bonds_since_the_reactants": "N97–H109 formed"}, {"state": "saddle 2", "is": "a saddle", "energy_eV": -0.24, "lengths_Å": {"Si63–F106": 1.63, "N108–H107": 1.02, "N53–H109": 1.66, "F106–H107": 3.73, "N108–H109": 4.03, "Si63–N53": 2.9}, "angles_deg": {"H107–F106–Si63": 115, "N53–Si63–F106": 158, "F106–H107–N108": 17, "H109–N108–H107": 145, "N108–H109–N53": 149, "Si63–N53–H109": 51}, "bonded_neighbours_Å": {"N53": "Si47 1.67, Si61 1.67", "Si63": "F106 1.63, N66 1.71, N45 1.72, N97 1.80", "F106": "Si63 1.63", "H107": "N108 1.02", "N108": "H110 1.01, H107 1.02, H111 1.02", "H109": "N97 1.09"}, "bader_charges_e": {"N53": -2.19, "Si63": 3.12, "F106": -0.87, "H107": 0.41, "N108": -1.27, "H109": 0.52}, "gap_eV": {"r²SCAN+rVV10": 3.56, "HSE06-D3(BJ)": 4.08}, "dipole_e_Å": 0.67, "other_bonds_since_the_reactants": "N97–H109 formed"}, {"state": "the path's end", "is": "a minimum", "energy_eV": -1.58, "lengths_Å": {"Si63–F106": 1.64, "N108–H107": 1.02, "N53–H109": 1.02, "F106–H107": 3.86, "N108–H109": 6.31, "Si63–N53": 3.05}, "bonded_neighbours_Å": {"N53": "H109 1.02, Si47 1.73, Si61 1.73", "Si63": "F106 1.64, N97 1.71, N66 1.74, N45 1.77", "F106": "Si63 1.64", "H107": "N108 1.02", "N108": "H110 1.01, H107 1.02, H111 1.02", "H109": "N53 1.02"}, "bader_charges_e": {"N53": -1.97, "Si63": 3.12, "F106": -0.88, "H107": 0.42, "N108": -1.27, "H109": 0.44}, "gap_eV": {"r²SCAN+rVV10": 3.83, "HSE06-D3(BJ)": 4.44}, "dipole_e_Å": 0.41}, {"state": "the surface after the step", "is": "a minimum", "lengths_Å": {"Si63–F106": 1.63, "N53–H109": 1.02, "Si63–N53": 2.93}, "stiff_vibrations_per_cm": [1565, 3469, 3557, 3658], "bonded_neighbours_Å": {"N53": "H109 1.02, Si47 1.73, Si61 1.75", "Si63": "F106 1.63, N97 1.69, N66 1.75, N45 1.78", "F106": "Si63 1.63", "H109": "N53 1.02"}, "bader_charges_e": {"N53": -1.96, "Si63": 3.13, "F106": -0.87, "H109": 0.43}, "gap_eV": {"r²SCAN+rVV10": 3.93, "HSE06-D3(BJ)": 4.59}, "band_edges_from_the_vacuum_eV": {"r²SCAN+rVV10": {"highest_filled": -4.76, "lowest_empty": -0.83}, "HSE06-D3(BJ)": {"highest_filled": -5.39, "lowest_empty": -0.8}}, "dipole_e_Å": 0.29}, {"state": "the leaving gas", "is": "a molecule of NH₃", "lengths_Å": {"N108–H107": 1.01}, "stiff_vibrations_per_cm": [1661, 1662, 3443, 3564, 3565], "bonded_neighbours_Å": {"H107": "N108 1.01", "N108": "H111 1.01, H110 1.01, H107 1.01"}, "bader_charges_e": {"H107": 0.39, "N108": -1.2}, "homo_lumo_gap_eV": {"r²SCAN+rVV10": 6.21, "HSE06-D3(BJ)": 6.76}}]}, "structures": {"about": "Positions in Å of the reacting groups and the atoms that hold them, with the vacuum along +z. The minima and saddles are r²SCAN+rVV10's. The slab is periodic in its plane, so two bonded atoms may be printed a cell apart.", "the path's start": "N45 13.04 5.35 11.29; Si47 10.03 5.75 11.45; N53 10.52 4.11 11.82; Si61 9.41 2.77 12.28; Si63 12.17 4.27 12.37; N66 12.96 2.72 12.61; N97 12.18 5.07 13.94; F106 16.05 5.44 14.45; H107 15.34 4.91 15.02; N108 14.31 4.21 15.68; H109 13.47 4.41 15.10; H110 14.15 4.57 16.62; H111 14.44 3.21 15.75", "saddle 1": "N45 13.01 5.36 11.24; Si47 10.07 5.73 11.44; N53 10.58 4.11 11.85; Si61 9.45 2.78 12.28; Si63 12.29 4.29 12.43; N66 12.97 2.71 12.61; N97 11.76 5.04 14.09; F106 14.05 4.91 13.59; H107 14.11 4.09 15.12; N108 13.80 3.64 16.00; H109 12.11 4.43 14.84; H110 14.08 4.24 16.77; H111 14.32 2.78 16.10", "saddle 2": "N45 13.15 5.39 11.41; Si47 10.02 5.70 11.45; N53 10.29 4.10 11.86; Si61 9.39 2.76 12.27; Si63 13.00 4.42 12.83; N66 13.11 2.73 12.67; N97 11.68 4.78 14.00; F106 14.20 4.87 13.83; H107 13.43 7.79 16.02; N108 13.34 6.94 15.47; H109 10.82 4.65 13.33; H110 13.93 6.24 15.91; H111 13.76 7.14 14.57", "the path's end": "N45 13.14 5.38 11.44; Si47 10.06 5.74 11.45; N53 10.30 4.04 11.63; Si61 9.35 2.74 12.25; Si63 13.00 4.51 12.97; N66 13.10 2.79 12.71; N97 11.79 4.97 14.08; F106 14.38 4.91 13.76; H107 13.90 8.10 15.89; N108 13.70 7.20 15.46; H109 11.00 3.68 10.98; H110 14.26 6.50 15.95; H111 14.05 7.23 14.51"}, "notes_on_the_results": {"doubts": ["In the adsorbed complex a molecule is bonded to Si69, away from the reacting bond. The gas binds there by 1.69 eV in r²SCAN+rVV10, so much of a barrier that counts from there may be its release."]}, "run_times": ["search for the lowest product with the learned potential PET-MAD and D3(BJ), 2 runs (107 to 111 atoms): 705 to 770 s each on 16 vCPUs (AMD EPYC).", "search for the step's paths with the learned potential PET-MAD and D3(BJ) (111 atoms): 12,946 s on 16 vCPUs (AMD EPYC).", "starts for a second search with the learned potential PET-MAD and D3(BJ) (111 atoms): 399 s on 8 vCPUs (AMD EPYC).", "searches for saddles and their ends with a learned potential, and not DFT (111 atoms): 183 s on one shared H100.", "single points on a second search's paths with the learned potential PET-MAD and D3(BJ) (111 atoms): 151 s on 4 vCPUs (AMD EPYC).", "r²SCAN+rVV10 relaxation in VASP, with the learned potential PET-MAD choosing the steps, 17 runs (105 to 111 atoms): 170 to 386 s each on 32 vCPUs (AMD EPYC, Intel Xeon).", "r²SCAN+rVV10 single point in VASP, after a rough start in RPBE, 32 runs (105 to 111 atoms): 153 to 258 s each on 32 vCPUs (AMD EPYC, Intel Xeon).", "r²SCAN+rVV10 relaxation of a molecule in VASP, with the learned potential PET-MAD choosing the steps, 5 runs (2 to 4 atoms): 45 to 112 s each on 8 vCPUs (AMD EPYC, Intel Xeon).", "r²SCAN+rVV10 single point of a molecule in VASP, after a rough start in RPBE, 5 runs (2 to 4 atoms): 94 to 102 s each on 8 vCPUs (AMD EPYC).", "r²SCAN+rVV10 search for saddles and their ends in VASP, with the learned potential PET-MAD choosing the steps (111 atoms): 6,009 s on 32 vCPUs (AMD EPYC).", "first guesses at the step's saddles with the learned potential PET-MAD and D3(BJ) (107 atoms): 385 s on 16 vCPUs (AMD EPYC).", "relaxations with a learned potential, and not DFT (107 atoms): 66 s on one shared H100.", "checks of the proposed structures with the learned potential PET-MAD and D3(BJ) (107 atoms): 31 s on 8 vCPUs (AMD EPYC).", "rev-vdW-DF2 single point of a molecule in VASP, after a rough start in RPBE, 3 runs (2 to 4 atoms): 27 to 34 s each on 8 vCPUs (AMD EPYC).", "RPBE single point of a molecule in VASP, after a rough start in RPBE, 3 runs (2 to 4 atoms): 16 to 21 s each on 8 vCPUs (AMD EPYC).", "HSE06-D3(BJ) single point of a molecule in VASP, after a rough start in RPBE, 3 runs (2 to 4 atoms): 26 to 30 s each on 8 vCPUs (AMD EPYC).", "rev-vdW-DF2 single point in VASP, after a rough start in RPBE, 10 runs (105 to 111 atoms): 97 to 186 s each on 16 vCPUs (AMD EPYC, Intel Xeon).", "RPBE single point in VASP, after a rough start in RPBE, 10 runs (105 to 111 atoms): 95 to 242 s each on 16 vCPUs (AMD EPYC, Intel Xeon).", "HSE06-D3(BJ) single point in VASP, after a rough start in RPBE, 10 runs (105 to 111 atoms): 169 to 354 s each on 32 vCPUs (AMD EPYC, Intel Xeon).", "r²SCAN+rVV10 force constants by finite differences in VASP, 10 runs (105 to 111 atoms): 2,410 to 6,780 s each on 32 vCPUs (AMD EPYC, Intel Xeon).", "r²SCAN+rVV10 force constants by finite differences in VASP, 3 runs (2 to 4 atoms): 263 to 481 s each on 8 vCPUs (AMD EPYC).", "search for adsorbed complexes with the learned potential PET-MAD and D3(BJ), 6 runs (111 atoms): 625 to 1,203 s each on 16 vCPUs (AMD EPYC, Intel Xeon).", "r²SCAN+rVV10 search for a saddle and its ends in VASP, with the learned potential PET-MAD choosing the steps, 2 runs (111 atoms): 2,091 to 2,112 s each on 32 vCPUs (Intel Xeon).", "r²SCAN+rVV10 chain of points between two minima in VASP, with the learned potential PET-MAD choosing the steps (111 atoms): 3,171 s on 32 vCPUs (Intel Xeon).", "r²SCAN+rVV10 relaxation in VASP, by BFGS steps, 4 runs (107 to 111 atoms): 893 to 4,982 s each on 32 vCPUs (AMD EPYC, Intel Xeon)."]}